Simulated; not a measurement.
{"property": "capture of carriers at a defect's level", "host": "silicon", "formula": "Si", "space_group": "Fd-3m", "defect": "Bi on a site of Si next to an interstitial Si", "symbol": "Bi_Si–Si_i", "level": "(+2/+1)", "method": "Every value is calculated by DFT, and not measured, in our plane-wave PAW DFT code. Each is under its method's name: the screened hybrid HSE06; DD-r²SCAN, which is r²SCAN with a share of 1/ε∞ = 0.089 of unscreened exact exchange; the middle-range hybrid HISS; or plain r²SCAN, whose gap is too narrow. The cell has 216 sites, on r²SCAN's lattice, with a shifted 2×2×2 k-mesh and smooth cutoffs centred on 300 eV (HSE06 and HISS) and 330 eV (DD-r²SCAN and r²SCAN). Each charge's start came from a search of many sites, shapes and spins in r²SCAN and HSE06, on an earlier build. HSE06 relaxed those starts. To find two states that a downhill path joins, one charge's structure is then given the other charge and relaxed. Each method relaxed both states at those spins, and followed each along the line through the minima, with closed shells kept unpolarised. Lower electronic states were searched for at both minima's structures, and not at the other points. The points take a looser SCF tolerance than the default, which moved a test's energy by under 0.2 meV. Where the carrier leaves its orbital on the defect, the difference of the two curves is extended as a straight line. Levels have Kumagai and Oba's correction (Phys. Rev. B 89, 195205), and count from that method's own band edges. Cross-sections follow Alkauskas, Yan and Van de Walle (Phys. Rev. B 90, 075202), on each method's anharmonic curves. All take HSE06's electron–phonon coupling with the bands within 26 meV of the edge, uncorrected for the cell's charge, and a point charge's Sommerfeld factor at HSE06's harmonic mean mass. That analysis is by our own code. There is no spin–orbit coupling, dispersion term, vibrational entropy or narrowing of the gap by vibrations.", "lab_check": {"result": "This kind missed most of the marks that were set before it was compared with measurements. Only its levels passed. The figures are HSE06's, mostly for Si, Ge and GaN, and no gate oxide or silicon nitride was checked.", "levels": "Passed in HSE06 and DD-r²SCAN, and missed in the other two. 55 of 57 were found, and missed by 0.13 eV on average (10% of the gap), and by up to 0.67. DD-r²SCAN's missed by 0.13, HISS's by 0.18 and r²SCAN's by 0.28. Differences within a host missed by 0.14 eV, which is 90% of their mean size, though those over 0.2 eV had the right sign in 93% of pairs. The only three in oxides (Ga₂O₃ and ZnO) were all about 0.4 eV too shallow (34 to 71% of their depth). HSE06's gaps of GaN and AlN are 8% too narrow, and the other hybrids' 5 to 16% too wide. Oxides' gaps may be further off.", "relaxation_energies": "Missed. 20 were too large by 0.17 eV on average (53% of the measured mean), as an offset and not a factor, and the other hybrids' were larger still. In GaN about 0.07 eV of that comes from how the measured ones are defined. Changes within a host were good to 28%, and those over 0.1 eV had the right sign in 96% of pairs. Ten phonon energies were 37% too low, largely as they leave out the ions beyond the cell.", "light": "Missed. All 16 energies were too low, by 0.45 eV on average (17%; DD-r²SCAN's missed by 12% and HISS's by 11%) and by up to 1.3 in ZnO, though changes over 0.2 eV within a host all had the right sign. Ten widths in GaN were within 11% on average, but their order was unreliable.", "cross_sections": "Missed badly. 30 of 44 got a value. The 16 that release under three times their relaxation energy were off by a median factor of 10, and by up to 10⁵. The other 14 were off by a median factor of about 6,000, and by up to 10¹⁰ or more, nearly all too low, as were all 7 at attractive centres.", "barriers": "Missed. The cross-sections' own had a value for only 11, which missed by 0.02 eV on average, or as much as their size. Of the 16 classical barriers on the curves, 8 were under 0.1 eV, and the rest were 0.12 to 2.3 eV. So a high barrier or a small cross-section here doesn't show that the real capture is slow."}, "known_error": "A random sample, of 69 levels of 25 defects, was repeated in HSE06 in a cell about twice as large, at one k-point. In gaps over 2 eV the levels moved by 0.3% of the gap on average, the relaxation energies by 1.5% of their mean and the barriers by 5% of theirs. In narrower gaps those were 1.3%, 7% and 27%, the last mostly in a few cases. Cross-sections typically moved under twofold, but at worst by over 10⁵ (in Ge). By the later, fuller set of those repeats, about one in nine distances between the minima, and one in seven Huang–Rhys factors, moved by 10% or more. Searching 26 crossings in all coordinates changed their barriers by about 20% of their mean, and lowered 5 by over 0.1 eV. In a small cell, VASP's HSE06 repeated 172 sums of the two relaxation energies to 0.3% of their mean in the wider gaps, and to 0.5% in the narrower. In one more it ended in another electronic state, and was 55% higher. A barrier that rests on an extended curve is rough. Searching 61 defects again, with three times the random moves, found a lower state at 7 of their 183 stable charges (4%).", "definitions": "Q is the mass-weighted distance along the straight line from the higher charge's minimum (x = 0) to the lower's (x = 1). A charge's relaxation energy is its energy at the other's structure above its own minimum. Its phonon energy is from the cell's curvature along Q about that minimum, and its Huang–Rhys factor counts the phonons in its relaxation. A barrier on the curves is the least classical energy at which the two states meet, with the carrier at its band's edge. Tunnelling or a crossing off the line can make a real activation energy far lower, and a repulsive centre's field adds to it. Marcus's is (released − λ)²/4λ, for the mean relaxation energy λ, where the two are within twofold. A capture is inverted if it releases more than the final charge's relaxation energy. Light's energies are vertical ones, between the level and that band's edge. They're given where they lie in the gap and both charges keep the carrier on the defect, and don't show that it glows. A width is at half height, for a Gaussian. It takes one vibration along the line for all those in the cell, and so is narrower than they would give wherever soft and stiff ones both take part. A cross-section is for direct capture by many phonons alone, into one final structure, and is the coefficient over √(3kT/m), with the density-of-states mass. It leaves out capture through excited or hydrogen-like states, other vibrations, Auger capture and light, so a real one can be far larger. The carrier is taken to be in its band, though many oxides trap holes by themselves. A host's atom between the sites, with an empty site beside it, has sometimes just swung aside by about 1 Å, with its bonds whole. A small v is a vacancy.", "notes_with_values_in_HSE06_unless_they_name_another_method": ["Some of these results are doubtful; see the notes after them."], "band_gap_eV": {"HSE06": 1.14, "DD-r²SCAN": 1.15, "HISS": 1.42, "r²SCAN": 0.77}, "level_above_valence_band_eV": {"HSE06": 0.45, "DD-r²SCAN": 0.41, "HISS": 0.63, "r²SCAN": 0.19}, "distance_between_the_minima_u½Å": {"HSE06": 2.68, "DD-r²SCAN": 2.89, "HISS": 2.82, "r²SCAN": 2.86}, "longest_move_of_an_atom_Å": {"HSE06": 0.46, "DD-r²SCAN": 0.5, "HISS": 0.48, "r²SCAN": 0.49}, "states": [{"charge": 2, "net_spin_μB": 1, "structure_in_HSE06": "One Si lies between the sites, with 7 Si at 2.40 to 2.90 Å. One Bi lies on a 4-fold site of Si, with 5 Si at 2.61 to 3.21 Å. Those two atoms are 3.21 Å apart.", "relaxation_energy_eV": {"HSE06": 0.27, "DD-r²SCAN": 0.29, "HISS": 0.32, "r²SCAN": 0.26}, "phonon_energy_meV": {"HSE06": 19, "DD-r²SCAN": 18, "HISS": 20, "r²SCAN": 17}, "Huang_Rhys_factor": {"HSE06": 15.0, "DD-r²SCAN": 16.0, "HISS": 16.0, "r²SCAN": 15.0}}, {"charge": 1, "net_spin_μB": 0, "structure_in_HSE06": "One Si lies between the sites, with 6 Si at 2.34 to 2.43 Å. One Bi lies on a 4-fold site of Si, with 4 Si at 2.61 to 2.63 Å. Those two atoms are 3.48 Å apart.", "relaxation_energy_eV": {"HSE06": 0.19, "DD-r²SCAN": 0.2, "HISS": 0.22, "r²SCAN": 0.17}, "phonon_energy_meV": {"HSE06": 15, "DD-r²SCAN": 14, "HISS": 15, "r²SCAN": 14}, "Huang_Rhys_factor": {"HSE06": 13.0, "DD-r²SCAN": 14.0, "HISS": 15.0, "r²SCAN": 12.0}}], "electron_capture": {"reaction": "Bi_Si–Si_i(+2) + e⁻ → Bi_Si–Si_i(+1)", "centre": "attractive", "energy_released_eV": {"HSE06": 0.69, "DD-r²SCAN": 0.74, "HISS": 0.79, "r²SCAN": 0.59}, "barrier_rests_on_an_extended_curve_in": "DD-r²SCAN and HISS", "barrier_on_the_curves_eV": {"HSE06": "not found, as the level stops moving", "DD-r²SCAN": "0.5 to over 2.5, by where the extension begins", "HISS": "0.5 to 1.4, by where the extension begins", "r²SCAN": "not found, as too few points count"}, "Marcus's_barrier_eV": {"HSE06": 0.22, "DD-r²SCAN": 0.26, "HISS": 0.25, "r²SCAN": 0.16}, "emitted_light_eV": {"HSE06": 0.5, "DD-r²SCAN": 0.55, "HISS": 0.57, "r²SCAN": 0.42}, "its_width_at_0_K_eV": {"HSE06": 0.11, "DD-r²SCAN": 0.11, "HISS": 0.12, "r²SCAN": 0.09}, "absorbed_light_that_frees_the_carrier_eV": {"HSE06": 0.96, "DD-r²SCAN": 1.03, "HISS": 1.1}, "no_cross_section": "The curves give none."}, "hole_capture": {"reaction": "Bi_Si–Si_i(+1) + h⁺ → Bi_Si–Si_i(+2)", "centre": "repulsive", "energy_released_eV": {"HSE06": 0.45, "DD-r²SCAN": 0.41, "HISS": 0.63, "r²SCAN": 0.19}, "barrier_rests_on_an_extended_curve_in": "HSE06, DD-r²SCAN and HISS", "barrier_on_the_curves_eV": {"HSE06": 0.02, "DD-r²SCAN": 0.01, "HISS": 0.06, "r²SCAN": 0.0}, "Marcus's_barrier_eV": {"HSE06": 0.05, "DD-r²SCAN": 0.03, "HISS": 0.12, "r²SCAN": 0.0}, "emitted_light_eV": {"HSE06": 0.18, "DD-r²SCAN": 0.12, "HISS": 0.31}, "its_width_at_0_K_eV": {"HISS": 0.18}, "absorbed_light_that_frees_the_carrier_eV": {"HSE06": 0.64, "DD-r²SCAN": 0.6, "HISS": 0.85, "r²SCAN": 0.36}, "direct_multiphonon_cross_section_at_300_K_cm²": {"HSE06": 7e-17, "DD-r²SCAN": 1.1e-16, "HISS": 2.1e-17, "r²SCAN": 7.2e-17}, "its_range_among_the_hybrids_in_decades": 0.7, "in_HSE06": {"coupling_eV_per_u½Å": 0.0064, "coupling_taken_at": "Bi_Si–Si_i(+2)", "Sommerfeld_factor_at_300_K": 0.042, "coefficient_at_300_K_cm³_per_s": 1.1e-09, "cross_section_cm²": {"150 K": 1.9e-17, "450 K": 1.1e-16}, "its_activation_energy_near_300_K_eV": 0.04}}, "agreement_between_methods": {"the_level_lies": {"in the gap's lower half": "HSE06, DD-r²SCAN, HISS and r²SCAN"}, "the_electron's_capture_is": {"inverted": "HSE06, DD-r²SCAN, HISS and r²SCAN"}, "the_hole's_capture_is": {"inverted": "HSE06, DD-r²SCAN and HISS", "not inverted": "r²SCAN"}, "range_of_λ_among_the_hybrids_as_percent_of_its_mean": 15}, "atoms_in_HSE06": {"orbital_that_takes_the_carrier": "By Löwdin's projections at x = 0.5 and one k-point, which can make like atoms differ, it has 31% on Si1 (mostly p), and 8% on the half of the atoms that is furthest from the defect.", "bonds_and_near_distances_that_change_most_Å_from_+2_to_+1": ["Si1–Si7 2.561 → 2.424", "Si6–Si1 2.560 → 2.424", "Si1–Si5 2.469 → 2.345", "Si3–Si5 2.492 → 2.531", "Si2–Si5 2.493 → 2.531", "Si4–Si1 2.465 → 2.428"], "columns": "atom | place at x = 0, in Å from the defect's middle | move to x = 1, in Å | moments at x = 0 and 1, in μB", "nearest_atoms": ["Bi1 | 0.13 -1.59 -0.13 | -0.01 0.04 0.01 | 0.02 0.00", "Si1 | -0.13 1.59 0.13 | -0.26 0.26 0.27 | 0.22 0.00", "Si2 | -1.29 2.68 -1.66 | 0.03 -0.04 -0.01 | 0.05 0.00", "Si3 | 1.66 2.68 1.29 | 0.01 -0.04 -0.03 | 0.05 0.00", "Si4 | -1.41 -0.08 1.41 | -0.01 -0.01 0.01 | 0.05 0.00", "Si5 | 0.13 4.04 -0.13 | 0.00 0.05 0.00 | 0.04 0.00", "Si6 | -2.66 1.29 -0.15 | -0.03 -0.01 0.01 | 0.04 0.00", "Si7 | 0.15 1.29 2.66 | -0.01 -0.01 0.03 | 0.04 0.00", "Si8 | -1.40 -3.04 -1.68 | 0.02 0.01 0.01 | 0.01 0.00", "Si9 | 1.68 -3.04 1.40 | -0.01 0.01 -0.02 | 0.01 0.00", "Si10 | 1.60 0.04 -1.60 | -0.02 0.02 0.02 | 0.02 0.00"]}, "curves_in_HSE06": {"columns": "x | Q in u½Å | the cell's energy in eV above its own minimum, of Bi_Si–Si_i(+2) | of Bi_Si–Si_i(+1). Brackets mark a point that the curve leaves out, as one charge's electrons are changing their state there or before it, and a dash one that wasn't obtained.", "points": ["-2.47 | -6.63 | 2.964 | –", "-1.97 | -5.28 | 1.207 | –", "-1.31 | -3.52 | 0.390 | (0.733)", "-0.66 | -1.76 | 0.128 | (0.499)", "0.00 | 0.00 | 0.000 | 0.191", "0.25 | 0.67 | 0.018 | 0.108", "0.50 | 1.34 | 0.071 | 0.049", "0.75 | 2.01 | 0.156 | 0.012", "1.00 | 2.68 | 0.271 | 0.000", "1.66 | 4.44 | (0.466) | 0.088", "2.31 | 6.20 | – | 0.373", "2.97 | 7.96 | – | 0.873", "3.62 | 9.72 | – | 1.633"]}, "host_crystal": {"primitive_cell_Å": ["0.0000 2.7221 -2.7221", "-2.7221 -2.7221 0.0000", "0.0000 2.7221 2.7221"], "supercell_matrix": [[-3, -6, -3], [-3, 0, 3], [-3, 0, -3]], "nearest_image_Å": 16.3, "means_over_directions_in_HSE06": {"optical_permittivity": 11.22, "static_permittivity": 11.2}, "masses_of_one_band_and_valley_in_HSE06": {"electron": {"density_of_states": 0.32, "harmonic_mean": 0.26}, "hole": {"density_of_states": 0.57, "harmonic_mean": 0.22}}}, "notes_on_the_results": {"notes_with_values_in_HSE06_unless_they_name_another_method": ["Bi_Si–Si_i(+2) is never the lowest charge (a negative U), by at least 0.03 eV: +3 and +1 are equal at 0.30 eV from the valence band's edge.", "This Bi_Si–Si_i(+1) lies 0.18 eV above the lowest that was found at that charge, and so is metastable. The level between the two charges' lowest states is at 0.28 eV from the valence band's edge.", "In Bi_Si–Si_i(+1) the parts have moved apart.", "In the search for starts this pair at +2 lay above its separated parts at every Fermi level, so there it isn't bound, and would last only while they can't move.", "In HSE06 the level stops moving along the line before it reaches the conduction band. An excited state, which an extended curve may follow, or other motions could still take it there, so this doesn't show that electrons are captured slowly.", "In DD-r²SCAN the range of the electron's barrier includes an extension from a point at which two orbitals seem to mix, which tends to be too high."]}, "run_times": ["HSE06 relaxation and search for lower electronic states in our DFT code, 4 runs (217 atoms): 27 to 49 s each on one H100.", "HSE06 in our DFT code: both charges' relaxations, the points of both curves, and the searches for lower electronic states (217 atoms): 243 s on one H100.", "HSE06 relaxation of the perfect supercell, and band edges in the primitive cell, in our DFT code (216 atoms): 23 s on one H200.", "HSE06 electron–phonon couplings with the band edges in our DFT code (217 atoms): 236 s on one H100.", "DD-r²SCAN in our DFT code: both charges' relaxations, the points of both curves, and the searches for lower electronic states (217 atoms): 414 s on one H100.", "DD-r²SCAN relaxation of the perfect supercell, and band edges in the primitive cell, in our DFT code (216 atoms): 18 s on one H200.", "HISS in our DFT code: both charges' relaxations, the points of both curves, and the searches for lower electronic states (217 atoms): 309 s on one H100.", "HISS relaxation of the perfect supercell, and band edges in the primitive cell, in our DFT code (216 atoms): 29 s on one H100.", "r²SCAN in our DFT code: both charges' relaxations, the points of both curves, and the searches for lower electronic states (217 atoms): 2,413 s on 32 vCPUs (AMD EPYC 9755).", "r²SCAN relaxation of the perfect supercell, and band edges in the primitive cell, in our DFT code (216 atoms): 31 s on 32 vCPUs (AMD EPYC)."]}